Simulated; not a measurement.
{"formula": "Sc3NiB7", "space_group": "Cmcm", "property": "relaxed structure and formation energy", "method": {"name": "r²SCAN", "program": "dft", "known_error": "On alloys and other crystals with few anions or none in our tests, it missed measured formation enthalpies by 0.05 eV per atom and volumes by 1.5% on average. Its competing phases and elements may have used any of our builds. Put on one zero, their energies agreed within 0.13 meV per atom in nine of ten, but about one magnetic run in fifty ended in another state."}, "notes": ["A learned potential took the relaxation's first steps, and DFT finished it. No distortion of lower symmetry was looked for, except any that an order of spins or orbitals brings, so the crystal may be unstable against one.", "The hull is built from a list of measured and predicted phases of these elements, in the same method. Most of those were relaxed by a learned potential and then loosely by DFT, which in a few left the potential's cell as it was.", "In our tests the cohesive energies of 22 transition metals missed by 0.4 eV per atom on average, and a compound carries its elements' errors in proportion.", "The states at the Fermi level are averaged over about 0.1 eV.", "A label such as Sc1 counts that element's sites, in the structure's order.", "The formation energy is relative to hcp Sc (ferromagnetic in r²SCAN, unlike the real metal; the moments lower that metal by about 40 meV per Sc atom), ferromagnetic fcc Ni and α-rhombohedral B.", "Our list of phases has no other structure of this formula, so none was compared."], "values": {"formation_energy_eV_per_atom": -0.733, "energy_above_hull_meV_per_atom": 62, "cohesive_energy_eV_per_atom": 6.19, "band_gap_eV": 0.0, "states_at_fermi_level_per_eV_per_atom": 0.3, "unenhanced_sommerfeld_coefficient_mJ_per_K2_per_mol_of_atoms": 0.72, "density_g_per_cm3": 4.15, "volume_Å3_per_atom": 9.78, "magnetic_order": "none", "dimensions_of_bonding": 3, "is_polar": false, "nearest_neighbours_Å": {"B–B": 1.75, "Ni–B": 2.18, "Sc–B": 2.47}, "neighbours": {"Sc1": "11 B (10 at 2.52 to 2.57 and 1 at 2.97 Å), 1 Ni at 2.88 Å and 8 Sc (4 at 3.21, 2 at 3.23 and 2 at 3.46 Å)", "Sc2": "11 B at 2.47 to 2.55 Å, 2 Ni at 2.87 and 2.94 Å and 7 Sc at 3.21 to 3.47 Å", "Ni": "10 B (4 at 2.18, 4 at 2.20 and 2 at 2.25 Å) and 5 Sc (2 at 2.87, 1 at 2.88 and 2 at 2.94 Å)", "B1": "2 B at 1.75 Å (107° apart), 2 Ni at 2.25 Å and 5 Sc (4 at 2.50 and 1 at 2.97 Å)", "B2": "3 B (1 at 1.78 and 2 at 1.84 Å) and 6 Sc (1 at 2.47, 4 at 2.55 and 1 at 2.57 Å)", "B3 and B4": "3 B at 1.75 to 1.78 Å, 2 Ni at 2.18 to 2.20 Å and 4 Sc at 2.47 to 2.52 Å"}, "shortest_distances_of_other_pairs_Å": {"Ni–Ni": 3.23}, "lowest_mixture_of_other_formulas": [{"formula": "ScB2", "space_group": "P6/mmm", "share_of_atoms": 0.636, "formation_energy_eV_per_atom": -0.903, "structure_is_from": "the Materials Project"}, {"formula": "Sc2NiB6", "space_group": "Pbam", "share_of_atoms": 0.273, "formation_energy_eV_per_atom": -0.713, "structure_is_from": "OQMD"}, {"formula": "Ni2B", "space_group": "I4/mcm", "share_of_atoms": 0.091, "formation_energy_eV_per_atom": -0.288, "structure_is_from": "the Materials Project"}], "energy_above_that_mixture_meV_per_atom": 62}, "structure": {"cell": {"a": 3.226, "b": 14.851, "c": 8.986}, "sites": [["Sc", "4c", 0, 0.2473, 0.25], ["Sc", "8f", 0, 0.1065, 0.557], ["Ni", "4c", 0, 0.0531, 0.25], ["B", "4c", 0, 0.4475, 0.25], ["B", "8f", 0, 0.2721, 0.5327], ["B", "8f", 0, 0.3682, 0.651], ["B", "8f", 0, 0.4827, 0.5937]], "relaxed_in": "r²SCAN", "before_relaxation": {"source": "a calculated one from the Alexandria database", "space_group": "Cmcm", "cell": {"a": 3.233, "b": 14.867, "c": 9.01}, "sites": [["Sc", "4c", 0, 0.2471, 0.25], ["Sc", "8f", 0, 0.1066, 0.5567], ["Ni", "4c", 0, 0.0528, 0.25], ["B", "4c", 0, 0.4471, 0.25], ["B", "8f", 0, 0.2721, 0.5323], ["B", "8f", 0, 0.368, 0.6507], ["B", "8f", 0, 0.4828, 0.5934]]}}, "notes_on_the_results": {"notes": ["The relaxed crystal is itself among the listed phases, one from Alexandria.", "No lower state came from starting with parallel or opposed spins."]}, "run_times": {"relaxation_and_ground_state": ["The learned potential PET-OMat, first guess at the structure, which DFT may not use (22 atoms): 9 s on 4 vCPUs (AMD EPYC).", "r²SCAN single point, 3 runs (22 atoms): from 13 s (160 k-points, light settings) to 23 s (81 k-points, spin-polarised) on 4 vCPUs (AMD EPYC), summing to 51 s.", "r²SCAN single point, 9 runs: from 7 s (22 atoms, 192 k-points, spin-polarised, light settings) to 60 s (44 atoms, 80 k-points, spin-polarised, light settings) on 16 vCPUs, summing to 3.1 min.", "r²SCAN relaxation (22 atoms, 240 k-points, 6 steps): 12 s on 16 vCPUs (AMD EPYC).", "r²SCAN single point with band energies (22 atoms, 240 k-points, bands at 208 k-points): 16 s on 16 vCPUs (AMD EPYC).", "Together these used 62 vCPU-minutes."]}}